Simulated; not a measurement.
{"formula": "Ni7Si2Sb", "space_group": "I4/mmm", "property": "electric field gradients and quadrupole couplings", "method": {"name": "r²SCAN", "program": "our DFT code", "known_error": "In our tests on 74 crystals, 83 quadrupole couplings of various elements lay typically 10% from the measured ones, and within 25% four times in five, though small ones can be far off."}, "notes": ["The gradients are for atoms at rest. Vzz is the tensor's principal value of largest size. A coupling is the size of eQVzz/h, for the isotope's tabulated quadrupole moment Q (Stone, IAEA, INDC(NDS)-0833, 2021). A site's number counts its element's sites in the structure's order.", "Spin–orbit coupling is left out, which can move the gradients at and beside Sb. In our tests it moved some heavy elements' by next to nothing, and Bi's in Bi₂Se₃ by over half."], "caution": "Some of these results are doubtful; see the notes after them.", "structure": {"cell": {"a": 3.697, "c": 17.974}, "sites": [["Ni", "2a", 0, 0, 0], ["Ni", "4d", 0, 0.5, 0.25], ["Ni", "8g", 0, 0.5, 0.1026], ["Si", "4e", 0, 0, 0.1749], ["Sb", "2b", 0, 0, 0.5]], "relaxed_in": "r²SCAN", "starting_structure": "a calculated one from the Alexandria database"}, "values": {"sites": {"Ni1": {"Vzz_1e21_V_per_m2": -3.95, "asymmetry": 0.0, "isotope": "61Ni", "quadrupole_coupling_size_MHz": 15.5, "highest_NQR_line_MHz": 7.73}, "Ni2": {"Vzz_1e21_V_per_m2": -0.61, "asymmetry": 0.0, "isotope": "61Ni", "quadrupole_coupling_size_MHz": 2.38, "highest_NQR_line_MHz": 1.19}, "Ni3": {"Vzz_1e21_V_per_m2": 1.48, "asymmetry": 0.55, "isotope": "61Ni", "quadrupole_coupling_size_MHz": 5.79, "highest_NQR_line_MHz": 3.03}, "Si": {"Vzz_1e21_V_per_m2": 0.14, "asymmetry": 0.0}, "Sb": {"Vzz_1e21_V_per_m2": -0.7, "asymmetry": 0.0, "Vzz_axis": "along c", "isotope": "121Sb", "quadrupole_coupling_size_MHz": 9.15, "highest_NQR_line_MHz": 2.75}}}, "ground_state": {"method": "r²SCAN", "program": "our DFT code", "energy_above_hull_meV_per_atom": 102, "magnetic_order": "none"}, "notes_on_the_results": {"notes": ["By Löwdin's projections, Sb's p orbital along the axis of Vzz holds 1.25 electrons, and the two across it 1.22 each on average. These counts move charge from anions to cations, so they compare only between sites with like neighbours, and to about 0.03 electron. In our tests an imbalance of under 0.2 electron followed the gradient poorly.", "The gradient at Ni1, Ni2 and Ni3 is less sure than the known error says. In our repeats of gradients over 0.3 × 10²¹ V/m² that passed our other checks, our DFT code's and VASP's sizes differed by over a quarter at 17 of 48 sites of Ni and 12 of 44 of Ir, against 4% of all others.", "At Ni1, Ni2, Ni3 and Si, a coarser mesh of k-points may change the gradient by up to a quarter, or by 0.04 × 10²¹ V/m² where it is small."]}, "run_times": {"this_property": ["Our DFT code, r²SCAN single point with electric field gradients (10 atoms, 3,456 k-points): 27 s on 16 vCPUs (AMD EPYC).", "Our DFT code, r²SCAN single point with electric field gradients (10 atoms, 1,600 k-points): 36 s on 4 vCPUs (Intel Xeon).", "Our DFT code, r²SCAN single point (10 atoms, 800 k-points): 37 s on 4 vCPUs (Intel Xeon).", "Together these used 12 vCPU-minutes."]}}